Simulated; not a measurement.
{"formula": "Mg2CoF6", "space_group": "R3", "property": "lattice thermal conductivity", "of": {"temperature_K": 600}, "method": {"name": "the phonons' Boltzmann equation with three-phonon, four-phonon and isotope scattering but none by spins, and wave-like tunnelling between branches, on forces from r²SCAN+U", "program": "The DFT code, phono3py 4.13 and FourPhonon 1.3, with our own scripts for the force constants", "known_error": "In our test of r²SCAN near 300 K on 7 crystals with such strongly damped phonons, it was typically a factor of 1.4 from the measured value, and mostly too low. None of those was a metal or a magnet, or held hydrogen."}, "notes": ["The crystal is taken as perfectly ordered, and any mixing of its elements on one kind of site, as in a solid solution, would usually lower the conductivity, and greatly if their masses differ widely.", "The conductivity is a mean over directions, for the perfect lattice as it is at 0 K, whether or not that survives to this temperature.", "The force constants were fitted to the forces in 158 randomly displaced supercells, with Born charges found by perturbation theory with PBEsol+U, on the crystal as relaxed in that, with a U of 3.32 eV on Co.", "The forces are those of the ferromagnetic state that was calculated, at 0 K. Heat that the spins carry is left out, and so is their scattering of phonons. That scattering would lower the lattice's part, above all where the spins are disordered. In our test at 300 K, MnF₂, MnO and MnTe, and NiO and Fe₂O₃ with a U, came out at 0.7 to 1.4 times their measured conductivities, but Cr₂O₃ at 3.4 times.", "The strongest bonds set the cubic forces' share, which says little of a loosely held atom.", "The carriers' medians are weighted by the heat that each mode carries, and that of the free path needn't be the product of the other two. These medians follow whichever modes still carry the heat, so more scattering can raise them.", "Branches are counted from the lowest at each wavevector.", "The phonons' mesh has 1,089 wavevectors, and a listed mode's share of the heat is that of all its equivalent wavevectors together. The modes nearest Γ also stand for the longer waves that the mesh misses, so their shares, and those of the lowest frequencies, depend on the mesh.", "Tunnelling between branches is in the conductivity, and is left out of the shares of the heat and of the medians.", "An element's sites are numbered in the order in which the structure lists them.", "The heat capacity and the diffusivity too are the vibrations' alone.", "Wavevectors q are in the reciprocal axes of the conventional cell.", "The remaining notes are on the crystal's structure and ground state.", "In our tests on five chlorides and bromides, the gap in r²SCAN with a U was up to 1.5 eV too narrow. We have tested no fluoride, whose gap may be several eV too narrow.", "r²SCAN+U can choose the wrong magnetic order, or give one to a crystal that really has none."], "caution": "Some of these results are doubtful; see the notes after them.", "structure": {"cell": {"a": 5.173, "c": 13.943}, "sites": [["Mg", "3a", 0, 0, 0], ["Mg", "3a", 0, 0, 0.198], ["Co", "3a", 0, 0, 0.5049], ["F", "9b", 0.0115, 0.3399, 0.5916], ["F", "9b", 0.0308, 0.6286, 0.7666]], "relaxed_in": "r²SCAN+U (U = 2.3 eV on Co)", "starting_structure": "a calculated one from the Alexandria database"}, "values": {"conductivity_W_per_m_K": 3.1, "conductivity_by_axis_W_per_m_K": {"a": 3.1, "b": 3.1, "c": 3.0}, "isotopically_pure_conductivity_W_per_m_K": 3.1, "conductivity_in_100_nm_grains_W_per_m_K": 2.6, "conductivity_by_axis_within_one_100_nm_grain_W_per_m_K": {"a": 2.6, "b": 2.6, "c": 2.5}, "frequency_below_which_heat_is_carried_in_100_nm_grains_cm-1": {"50%": 78, "90%": 221}, "percent_of_heat_by_the_lowest_three_branches_in_100_nm_grains": 82, "lattice_thermal_diffusivity_mm2_per_s": 0.94, "isochoric_heat_capacity_MJ_per_m3_K": 3.29, "heat_carriers": {"median_free_path_nm": 13, "median_speed_km_per_s": 3.0, "median_lifetime_ps": 3.8, "percent_of_heat_capacity_that_carries_half_the_heat": 0.74}, "frequency_below_which_heat_is_carried_cm-1": {"50%": 64, "90%": 202}, "percent_of_heat_by_frequency_cm-1": {"0 to 50": 38, "50 to 100": 39, "100 to 150": 10, "150 to 200": 3, "200 to 250": 5, "250 to 300": 2, "over 300": 4}, "percent_of_heat_by_branch": {"1": 32, "2": 27, "3": 27, "4": 1, "5": 1, "6": 1, "7 to 27": 11}, "modes_that_carry_the_most_heat": [{"branch": 3, "at": "q = (1/11, 0, 0)", "equivalent_wavevectors": 6, "frequency_cm-1": 39, "speed_km_per_s": 5.7, "lifetime_ps": 16, "percent_of_heat": 7.1}, {"branch": 1, "at": "q = (1/11, 0, 0)", "equivalent_wavevectors": 6, "frequency_cm-1": 21, "speed_km_per_s": 3.1, "lifetime_ps": 32, "percent_of_heat": 4.3}, {"branch": 1, "at": "q = (1/11, 0, 1/3)", "equivalent_wavevectors": 6, "frequency_cm-1": 33, "speed_km_per_s": 3.1, "lifetime_ps": 29, "percent_of_heat": 3.9}, {"branch": 2, "at": "q = (1/11, 0, 0)", "equivalent_wavevectors": 6, "frequency_cm-1": 23, "speed_km_per_s": 3.4, "lifetime_ps": 20, "percent_of_heat": 3.3}, {"branch": 2, "at": "q = (0, 1/11, 1/3)", "equivalent_wavevectors": 6, "frequency_cm-1": 33, "speed_km_per_s": 3.2, "lifetime_ps": 21, "percent_of_heat": 3.0}, {"branch": 3, "at": "q = (0, 0, 1/3)", "equivalent_wavevectors": 2, "frequency_cm-1": 45, "speed_km_per_s": 5.5, "lifetime_ps": 12, "percent_of_heat": 2.4}, {"branch": 1, "at": "q = (0, 1/11, 1/3)", "equivalent_wavevectors": 6, "frequency_cm-1": 32, "speed_km_per_s": 3.0, "lifetime_ps": 16, "percent_of_heat": 2.0}, {"branch": 3, "at": "q = (1/11, 0, 1/3)", "equivalent_wavevectors": 6, "frequency_cm-1": 59, "speed_km_per_s": 5.3, "lifetime_ps": 4.6, "percent_of_heat": 1.9}], "heat_capacity_weighted_anharmonic_linewidth_percent_of_frequency": 5.1, "cubic_forces_at_classical_thermal_displacements_percent_of_harmonic": 28, "four_phonon_percent_of_heat_carrying_phonons_scattering": 10, "tunnelling_percent_of_conductivity": 20}, "ground_state": {"method": "r²SCAN+U", "program": "dft", "energy_above_hull_meV_per_atom": 85, "magnetic_order": "ferromagnetic", "kind_of_order_is_decided_in_this_method": false}, "notes_on_the_results": {"notes": ["The conductivity would be 9% higher without four-phonon scattering, and unchanged in the relaxation-time approximation.", "Our own correction for the longest sound waves, which phono3py's mesh samples poorly, gives 11% of the conductivity.", "The grains' walls are taken to scatter every phonon. The conductivity in grains includes 0.62 W/(m K) of tunnelling, which was calculated again with the walls' scattering added to the modes' widths. The values by axis within one grain include tunnelling.", "Tunnelling isn't calculated again for the mean values without four-phonon scattering and with one isotope of each element, but is held at 0.62 W/(m K).", "By the fitted force constants, the lowest optical mode at Γ is 160 cm⁻¹, with 48% of its kinetic energy on Co and 43% on F (32% on F2 and 11% on F1); and the lowest mode of the waves that double the cell, at q = (0, 1/2, 1), is 85 cm⁻¹, with 48% of its kinetic energy on Co, 36% on F (20% on F2 and 16% on F1) and 16% on Mg (12% on Mg1). A mode can be low because its atoms are heavy, so these shares needn't show which atom is held most loosely.", "At 600 K its phonons are strongly damped. Heat then also shifts their frequencies, which is left out, and can change the value by a third or more.", "A separate calculation of its harmonic spectrum, by frozen waves, found no imaginary mode at its own wavevectors.", "The remaining notes are on the crystal's structure and ground state.", "The magnetic order is undecided, since the lowest states are too close to rank with confidence."]}, "run_times": {"this_property": ["Drawing of randomly displaced supercells: 2 s on 4 vCPUs (Intel Xeon).", "r²SCAN+U single point, 118 runs (spin-polarised): from 11 s to 53 s (both of those: 36 atoms, 12 k-points) on 16 vCPUs, summing to 41 min.", "r²SCAN+U single point, 44 runs (spin-polarised): from 26 s (27 atoms, 9 k-points) to 64 s (36 atoms, 2×2×2 k-mesh) on 4 vCPUs (Intel Xeon), summing to 29 min.", "PBEsol+U single point, 5 runs (9 atoms, spin-polarised): from 5 s (4×4×4 k-mesh, light settings) to 21 s (7×7×7 k-mesh) on 4 vCPUs (Intel Xeon), summing to 65 s.", "PBEsol+U search for the lowest filling of the orbitals, 2 runs (9 atoms, spin-polarised, light settings): 7 s (25 k-points) and 13 s (3×3×3 k-mesh) on 4 vCPUs (Intel Xeon).", "PBEsol+U relaxation (9 atoms, 98 k-points, spin-polarised, 6 steps): 26 s on 4 vCPUs (Intel Xeon).", "PBEsol+U single point with band energies, 2 runs (9 atoms, 7×7×7 k-mesh, spin-polarised): 28 s (bands at 33 k-points) and 34 s (bands at 93 k-points) on 4 vCPUs (Intel Xeon).", "PBEsol+U DFPT permittivity and Born charges with their ground state (9 atoms, 98 k-points, spin-polarised): 73 s on 16 vCPUs (Intel Xeon).", "phono3py and FourPhonon, phonon Boltzmann transport with three-phonon scattering and randomly sampled four-phonon processes, after a fit of force constants to given forces (9 atoms, 1,089 three-phonon q-points): 2.6 min on 16 vCPUs (AMD EPYC).", "Together these used 14 vCPU-hours."]}}